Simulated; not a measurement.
{"formula": "C12H17ClO3", "space_group": "P-1", "property": "Bader charges", "method": {"name": "r²SCAN+rVV10, with Bader's analysis of the density", "program": "our DFT code", "known_error": "In our tests on over 100 crystals, our DFT code's and VASP's mean charges of an element differed by 0.01 e in the median, and by about 0.3 e at most, in perchlorates, where our DFT code's match a calculation with all the electrons."}, "notes": ["Sites are numbered by element in the order of the structure's list, and are given only where an element's atoms differ by 0.05 e or more.", "A Bader charge is not an oxidation state: in a salt it's usually smaller, and in an alloy it also counts how the atoms share the space.", "Our own script averages the atoms' charges, and gives any maximum of the density on a bond between two like atoms of a non-metal or metalloid to those atoms.", "The remaining notes are on the crystal's structure and ground state.", "In a crystal of molecules, the gap in r²SCAN+rVV10 was typically 35 to 45% narrower than by G₀W₀ in our tests."], "values": {"mean_charges_e": {"C": 0.22, "H": 0.08, "O": -1.2, "Cl": -0.33}, "charges_of_unlike_sites_e": {"C1": 0.12, "C2": 0.02, "C3": 0.02, "C4": 1.03, "C5": -0.02, "C6": 0.03, "C7": -0.03, "C8": 0.58, "C9": 1.0, "C10": -0.07, "C11": -0.06, "C12": -0.01, "H1": 0.08, "H2": 0.02, "H3": 0.06, "H4": 0.03, "H5": 0.03, "H6": 0.1, "H7": 0.01, "H8": 0.05, "H9": 0.06, "H10": 0.05, "H11": 0.04, "H12": 0.04, "H13": 0.61, "H14": 0.05, "H15": 0.05, "H16": 0.04, "H17": 0.0}, "mean_basin_volumes_Å3": {"C": 7.6, "H": 6.1, "O": 16.8, "Cl": 30.7}}, "structure": {"cell": {"a": 7.285, "b": 8.315, "c": 10.743, "alpha": 112.79, "beta": 89.68, "gamma": 110.12}, "sites": [["C", "2i", 0.0496, 0.1481, 0.1965], ["C", "2i", 0.085, 0.8472, 0.1632], ["C", "2i", 0.1228, 0.2269, 0.8043], ["C", "2i", 0.1335, 0.2092, 0.6586], ["C", "2i", 0.1438, 0.908, 0.7482], ["C", "2i", 0.1842, 0.0609, 0.228], ["C", "2i", 0.2175, 0.4397, 0.8936], ["C", "2i", 0.2573, 0.1255, 0.8202], ["C", "2i", 0.2754, 0.8083, 0.7653], ["C", "2i", 0.3062, 0.6668, 0.6385], ["C", "2i", 0.3274, 0.1887, 0.6181], ["C", "2i", 0.4272, 0.182, 0.7401], ["H", "2i", 0.0249, 0.1136, 0.088], ["H", "2i", 0.0783, 0.7957, 0.0523], ["H", "2i", 0.1066, 0.8688, 0.6391], ["H", "2i", 0.1217, 0.5074, 0.8763], ["H", "2i", 0.1743, 0.7852, 0.1967], ["H", "2i", 0.1655, 0.5479, 0.5935], ["H", "2i", 0.2171, 0.1135, 0.339], ["H", "2i", 0.2299, 0.4612, 1.0005], ["H", "2i", 0.2908, 0.0593, 0.5252], ["H", "2i", 0.3226, 0.1044, 0.1886], ["H", "2i", 0.3447, 0.7252, 0.5623], ["H", "2i", 0.3645, 0.5074, 0.8732], ["H", "2i", 0.3814, 0.1052, 0.9707], ["H", "2i", 0.4187, 0.6186, 0.66], ["H", "2i", 0.4145, 0.3048, 0.5923], ["H", "2i", 0.466, 0.68, 0.1934], ["H", "2i", 0.5051, 0.0846, 0.7098], ["O", "2i", 0.01, 0.2153, 0.5872], ["O", "2i", 0.3184, 0.1858, 0.96], ["O", "2i", 0.3527, 0.8456, 0.8787], ["Cl", "2i", 0.1728, 0.4037, 0.2725]], "relaxed_in": "r²SCAN+rVV10", "starting_structure": "a measured one from the Crystallography Open Database"}, "ground_state": {"method": "r²SCAN+rVV10", "program": "our DFT code", "energy_above_hull_meV_per_atom": 150, "magnetic_order": "none"}, "notes_on_the_results": {"notes": ["The remaining notes are on the crystal's structure and ground state.", "Its volume ends 6% smaller than in the measured structure from which it began. The calculation leaves out thermal and zero-point expansion."]}, "run_times": {"this_property": ["Our DFT code, r²SCAN+rVV10 single point with Bader charges (66 atoms, 80 k-points): 41 s on 16 vCPUs (Intel Xeon)."]}}